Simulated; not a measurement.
{"subject": "Diffusion of Zr along the Σ19 (331)[1-10] symmetric tilt boundary of Cu (fcc)", "series": ["Solutes and the host's own atoms diffusing along the Σ19 (331)[1-10] symmetric tilt boundary of Cu (fcc), in which the moving element changes", "Diffusion of Zr along grain boundaries of Cu (fcc), in which the boundary changes", "Diffusion of Zr along the Σ19 (331)[1-10] symmetric tilt boundary of metals, in which the host changes"], "method": "Plane-wave PAW r²SCAN, at a cutoff of 450 eV, with no spin–orbit coupling, zero-point energy, tunnelling or entropy. The periodic cell has 224 sites and one defect, 10.1 Å from its images. Its size is fixed, as are the atoms at its second boundary, 11.7 Å away. The perfect crystal's cell has 108 sites, and meshes that are about as dense. A learned potential proposed the defect's forms and the hops between them, some of several atoms at once, within about 4.5 Å of the boundary. An optimiser of ours then relaxed on r²SCAN's forces the forms that might be lowest, and the forms and saddles of the lowest routes, aiming at 0.03 eV/Å, on 4 k-points and with a Gaussian smearing of 0.25 eV. Those runs had no spin. It passed by those of the host's hops that the potential, corrected by the case's DFT results, put about 0.3 eV or more under their route's top. For some lesser hop it found only a path that stays under the route's top, and no saddle. Hops in which atoms pass from site to site in a ring round the cell were left out. Each relaxed hop was traced from end to end, in steps that move no atom by more than about 1 Å, so a short one may have no points but its ends and its top. No frequencies were calculated. Each energy is a single point on 24 k-points, with a search for lower electronic states, extrapolated from a smearing of 0.15 eV. There the program solves a few k-points and interpolates to the rest, and the search's trials take a coarser mesh. The other methods are such single points on r²SCAN's deciding structures, on 24 k-points, scaled to their own volume of Cu: PBEsol (360 eV, lengths × 0.9964) and RPBE (360 eV, lengths × 1.0269). Lengths, charges and moments are r²SCAN's. A route is a chain of hops that carries Zr on without end, at least partly along the named direction, and its migration barrier is its highest point over that defect's lowest form. A guest and its vacancy or extra atom travel together, within about half the cell's width, so routes on which they part are left out. Each activation energy counts from the lowest state in its own cell, so where the boundary binds the mover it can have a higher one than the crystal and still carry more. An activation energy adds the cost of forming that defect from the lowest state of Zr in the same cell, with the host's atoms taken from or given to the perfect crystal.", "known_errors": "In random cases without a gap, a second search, twice as hard and on another potential, changed the easiest direction's value by 0.03 eV on average (2% of the mean value), and by over 0.1 eV in 4 of 32, and the other direction's by 0.02 eV on average (1% of the mean value), and by over 0.1 eV in 3 of 32. In tests, mostly of metals' grain boundaries, a new search in a cell of about twice the area changed the easiest direction's value by 0.15 eV on average (8% of the mean value), and by over 0.1 eV in 7 of 12, and the other direction's by 0.13 eV on average (6% of the mean value), and by over 0.1 eV in 3 of 11. One ordered boundary or interface at 0 K isn't a real one, which is more disordered and has many routes.", "lab_check": "This sort missed its lab check, of activation energies in metals. Differences between guests in one metal were off by 0.41 eV, or 148% of their measured size. Differences between metals' self-diffusion were off by 0.50 eV, or 54% of their measured size. Most guests' measurements are of the triple product, which includes segregation, and were compared with the route's top over the guest in the perfect crystal. The median of three of our higher-energy boundaries stood for a polycrystal. Each was taken in its easiest direction, though a real polycrystal needs the harder ones too.", "clean_boundary": {"method": "r²SCAN", "crystal": "fcc", "sigma": 19, "disorientation_deg": 26.53, "energy_J_m2": 0.893, "excess_volume_A": 0.22, "work_of_separation_J_m2": 2.73, "roomiest_hole_radius_A": 2.01, "roomiest_hole_radius_in_the_bulk_A": 1.79, "repeat_in_coincidence_cells": 2, "found_by": "A search of 4,883 trials on interatomic potentials, ranked by the learned PET-MAD, varied the grains' slide, the boundary's number of atoms and its repeat, at the crystal's composition. r²SCAN relaxed the lowest candidates, and this is the lowest of those that ended soundly, or the simplest that ties with it. Another form lies within 3% of its energy."}, "doubts": ["Some of these results are doubtful; see the notes after them."], "in_the_perfect_crystal": [{"defect": "Zr on a site", "searched": {"PET-MAD": {"starts": 5, "forms": 1}, "r²SCAN": {"forms": 1}}, "forms": [{"form": "A", "Zr": {"neighbours_A": {"Cu": [2.63, 2.63, 2.63, 2.63, 2.63, 2.63, 2.63, 2.63, 2.63, 2.63, 2.64, 2.64]}, "next_atom_beyond_those_A": 3.56, "Voronoi_volume_A3": 12.9, "from_the_nearest_Cu_site_A": 0.0, "Bader_charge_e": 1.51}, "over_the_lowest_form_eV": {"r²SCAN": 0.0}}], "lowest_form_over_the_lowest_state_of_Zr_here_eV": {"r²SCAN": 0.0, "PBEsol": 0.0, "RPBE": 0.0}}, {"defect": "Zr in place of Cu, with one Cu vacancy", "searched": {"PET-MAD": {"starts": 20, "forms": 6, "paths": 9}, "r²SCAN": {"forms": 2, "paths": 2}}, "forms": [{"form": "A", "Zr": {"neighbours_A": {"Cu": [2.57, 2.57, 2.57, 2.57, 2.64, 2.64, 2.74, 2.74, 2.74, 2.74, 2.83]}, "next_atom_beyond_those_A": 3.25, "Voronoi_volume_A3": 14.6, "from_the_nearest_Cu_site_A": 0.35, "Bader_charge_e": 1.55}, "emptiest_Cu_site_before_it_was_emptied": {"neighbours_A": {"Cu": [2.53, 2.53, 2.53, 2.53, 2.53, 2.53, 2.53, 2.53, 2.53, 2.53, 2.53, 2.53]}, "next_atom_beyond_those_A": 3.58, "Voronoi_volume_A3": 11.4}, "nearest_atom_to_that_site_now_A": 2.18, "Zr_to_that_A": 2.18, "over_the_lowest_form_eV": {"r²SCAN": 0.0}}, {"form": "B", "Zr": {"neighbours_A": {"Cu": [2.62, 2.63, 2.63, 2.63, 2.63, 2.63, 2.63, 2.64, 2.64, 2.64, 2.65, 2.65]}, "next_atom_beyond_those_A": 3.54, "Voronoi_volume_A3": 12.9, "from_the_nearest_Cu_site_A": 0.03, "Bader_charge_e": 1.51}, "emptiest_Cu_site_before_it_was_emptied": {"neighbours_A": {"Cu": [2.53, 2.53, 2.53, 2.53, 2.53, 2.53, 2.53, 2.53, 2.53, 2.53, 2.53, 2.53]}, "next_atom_beyond_those_A": 3.58, "Voronoi_volume_A3": 11.4}, "nearest_atom_to_that_site_now_A": 2.42, "Zr_to_that_A": 4.36, "over_the_lowest_form_eV": {"r²SCAN": 0.24}}], "lowest_form_over_the_lowest_state_of_Zr_here_eV": {"r²SCAN": 0.86, "PBEsol": 0.96, "RPBE": 0.81}, "main_hops": [{"hop": 1, "between_forms": ["A", "A"], "atoms_that_move_A": [["Zr", 1.84]], "Zr_at_the_top": {"neighbours_A": {"Cu": [2.49, 2.49, 2.5, 2.5, 2.8, 2.81, 2.81, 2.81]}, "next_atom_beyond_those_A": 3.27, "Voronoi_volume_A3": 15.7, "Bader_charge_e": 1.59}, "top_over_its_two_ends_eV": {"r²SCAN": [0.28, 0.28]}, "top_over_the_lowest_form_eV": {"r²SCAN": 0.28}}, {"hop": 2, "between_forms": ["A", "B"], "atoms_that_move_A": [["Cu", 2.4]], "Cu_at_the_top": {"neighbours_A": {"Cu": [2.33, 2.34, 2.35, 2.35]}, "next_atom_beyond_those_A": 2.7, "Voronoi_volume_A3": 14.4, "Bader_charge_e": -0.0}, "top_over_its_two_ends_eV": {"r²SCAN": [0.7, 0.45]}, "top_over_the_lowest_form_eV": {"r²SCAN": 0.7}}], "lowest_route_in_any_direction": {"hops_in_a_repeat": 7, "repeat_A": 2.53, "highest_hop": 2, "migration_barrier_eV": {"r²SCAN": 0.7, "PBEsol": 0.71, "RPBE": 0.58}}}, {"defect": "Zr as an interstitial, or on a site beside an interstitial Cu atom", "not_calculated": "The learned potential put this defect's forms, and any routes that it found, over 1 eV above another's."}], "at_the_boundary": [{"defect": "Zr on a site", "searched": {"PET-MAD": {"starts": 27, "forms": 11}, "r²SCAN": {"forms": 3}}, "forms": [{"form": "A", "Zr": {"height_A": 0.06, "neighbours_A": {"Cu": [2.48, 2.63, 2.64, 2.66, 2.66, 2.7, 2.79, 2.79, 2.85, 2.85, 2.95, 3.08, 3.26, 3.26]}, "next_atom_beyond_those_A": 3.63, "Voronoi_volume_A3": 14.9, "from_the_nearest_Cu_site_A": 0.29, "Bader_charge_e": 1.6}, "over_the_lowest_form_eV": {"r²SCAN": 0.0}}, {"form": "B", "Zr": {"height_A": 1.31, "neighbours_A": {"Cu": [2.48, 2.62, 2.62, 2.65, 2.66, 2.76, 2.76, 2.82, 2.83, 2.86, 2.86]}, "next_atom_beyond_those_A": 3.24, "Voronoi_volume_A3": 14.7, "from_the_nearest_Cu_site_A": 0.43, "Bader_charge_e": 1.59}, "over_the_lowest_form_eV": {"r²SCAN": 0.04}}]}, {"defect": "Zr in place of Cu, with one Cu vacancy", "searched": {"PET-MAD": {"starts": 263, "forms": 206, "paths": 312}, "r²SCAN": {"forms": 22, "paths": 14, "further_tops_looked_at": 15}}, "forms": [{"form": "A", "Zr": {"height_A": 0.7, "neighbours_A": {"Cu": [2.74, 2.74, 2.81, 2.81, 2.81, 2.81, 2.81, 2.82, 2.82, 2.84, 2.84]}, "next_atom_beyond_those_A": 3.16, "Voronoi_volume_A3": 16.7, "from_the_nearest_Cu_site_A": 1.19, "Bader_charge_e": 1.65}, "emptiest_Cu_site_before_it_was_emptied": {"height_A": 0.04, "neighbours_A": {"Cu": [2.39, 2.48, 2.51, 2.51, 2.51, 2.51, 2.53, 2.53, 2.73, 2.73, 2.73]}, "next_atom_beyond_those_A": 3.34, "Voronoi_volume_A3": 12.4}, "nearest_atom_to_that_site_now_A": 1.26, "Zr_to_that_A": 1.26, "over_the_lowest_form_eV": {"r²SCAN": 0.0}}, {"form": "B", "Zr": {"height_A": 1.11, "neighbours_A": {"Cu": [2.54, 2.59, 2.66, 2.68, 2.71, 2.76, 2.85, 2.85, 2.93, 3.04, 3.17, 3.2]}, "next_atom_beyond_those_A": 3.24, "Voronoi_volume_A3": 16.0, "from_the_nearest_Cu_site_A": 0.97, "Bader_charge_e": 1.62}, "emptiest_Cu_site_before_it_was_emptied": {"height_A": 0.92, "neighbours_A": {"Cu": [2.42, 2.42, 2.44, 2.44, 2.44, 2.48, 2.53, 2.53, 2.56, 2.56]}, "next_atom_beyond_those_A": 3.12, "Voronoi_volume_A3": 11.9}, "nearest_atom_to_that_site_now_A": 1.58, "Zr_to_that_A": 1.58, "over_the_lowest_form_eV": {"r²SCAN": 0.92}}, {"form": "C", "Zr": {"height_A": 1.4, "neighbours_A": {"Cu": [2.5, 2.56, 2.64, 2.7, 2.74, 2.82, 2.92, 2.92, 2.92, 2.92, 2.94, 3.15]}, "next_atom_beyond_those_A": 3.41, "Voronoi_volume_A3": 16.3, "from_the_nearest_Cu_site_A": 0.56, "Bader_charge_e": 1.6}, "emptiest_Cu_site_before_it_was_emptied": {"height_A": 1.73, "neighbours_A": {"Cu": [2.39, 2.47, 2.47, 2.5, 2.53, 2.53, 2.53, 2.53, 2.56, 2.56]}, "next_atom_beyond_those_A": 3.12, "Voronoi_volume_A3": 12.4}, "nearest_atom_to_that_site_now_A": 2.11, "Zr_to_that_A": 2.11, "over_the_lowest_form_eV": {"r²SCAN": 1.07}}, {"form": "D", "Zr": {"height_A": 0.02, "neighbours_A": {"Cu": [2.49, 2.62, 2.64, 2.67, 2.68, 2.72, 2.78, 2.81, 2.87, 2.9, 2.95, 3.03]}, "next_atom_beyond_those_A": 3.21, "Voronoi_volume_A3": 15.0, "from_the_nearest_Cu_site_A": 0.32, "Bader_charge_e": 1.61}, "emptiest_Cu_site_before_it_was_emptied": {"height_A": 4.28, "neighbours_A": {"Cu": [2.47, 2.47, 2.48, 2.48, 2.53, 2.53, 2.53, 2.53, 2.54, 2.54, 2.56, 2.57]}, "next_atom_beyond_those_A": 3.49, "Voronoi_volume_A3": 11.3}, "nearest_atom_to_that_site_now_A": 2.23, "Zr_to_that_A": 4.5, "over_the_lowest_form_eV": {"r²SCAN": 1.35}}, {"form": "E", "Zr": {"height_A": 0.03, "neighbours_A": {"Cu": [2.48, 2.63, 2.63, 2.66, 2.66, 2.72, 2.8, 2.8, 2.87, 2.88, 2.94, 3.1]}, "next_atom_beyond_those_A": 3.25, "Voronoi_volume_A3": 15.0, "from_the_nearest_Cu_site_A": 0.32, "Bader_charge_e": 1.61}, "emptiest_Cu_site_before_it_was_emptied": {"height_A": 3.34, "neighbours_A": {"Cu": [2.44, 2.48, 2.48, 2.53, 2.53, 2.54, 2.54, 2.56, 2.56, 2.58, 2.63, 2.63]}, "next_atom_beyond_those_A": 3.51, "Voronoi_volume_A3": 11.6}, "nearest_atom_to_that_site_now_A": 2.29, "Zr_to_that_A": 4.24, "over_the_lowest_form_eV": {"r²SCAN": 1.43}}, {"form": "F", "Zr": {"height_A": 0.77, "neighbours_A": {"Cu": [2.52, 2.53, 2.55, 2.55, 2.62, 2.63, 2.65, 2.69, 2.79, 2.8, 2.93, 3.02]}, "next_atom_beyond_those_A": 3.34, "Voronoi_volume_A3": 13.7, "from_the_nearest_Cu_site_A": 0.28, "Bader_charge_e": 1.54}, "emptiest_Cu_site_before_it_was_emptied": {"height_A": 0.04, "neighbours_A": {"Cu": [2.39, 2.48, 2.51, 2.51, 2.51, 2.51, 2.53, 2.53, 2.73, 2.73, 2.73]}, "next_atom_beyond_those_A": 3.34, "Voronoi_volume_A3": 12.4}, "nearest_atom_to_that_site_now_A": 1.38, "Zr_to_that_A": 3.97, "host_atoms_well_off_their_sites": 1, "over_the_lowest_form_eV": {"r²SCAN": 1.85}}], "lowest_form_over_the_lowest_state_of_Zr_here_eV": {"r²SCAN": 0.0, "PBEsol": 0.0, "RPBE": 0.0}, "main_hops": [{"hop": 1, "between_forms": ["C", "C"], "atoms_that_move_A": [["Zr", 1.63]], "Zr_at_the_top": {"height_A": 1.38, "neighbours_A": {"Cu": [2.52, 2.58, 2.63, 2.63, 2.65]}, "next_atom_beyond_those_A": 3.02, "Voronoi_volume_A3": 17.0, "Bader_charge_e": 1.61}, "top_over_its_two_ends_eV": {"r²SCAN": [0.17, 0.17]}, "top_over_the_lowest_form_eV": {"r²SCAN": 1.24}}, {"hop": 2, "between_forms": ["A", "C"], "atoms_that_move_A": [["Cu", 2.61], ["Cu", 2.3], ["Zr", 1.03]], "Zr_at_the_top": {"height_A": 1.34, "neighbours_A": {"Cu": [2.52, 2.61, 2.62, 2.67, 2.71, 2.74, 2.82, 2.83, 2.85, 2.88, 2.91, 3.03]}, "next_atom_beyond_those_A": 3.2, "Voronoi_volume_A3": 14.9, "Bader_charge_e": 1.57}, "top_over_its_two_ends_eV": {"r²SCAN": [1.26, 0.19]}, "top_over_the_lowest_form_eV": {"r²SCAN": 1.26}}, {"hop": 3, "between_forms": ["F", "B"], "atoms_that_move_A": [["Cu", 2.37], ["Zr", 1.41], ["Cu", 1.11]], "Zr_at_the_top": {"height_A": 0.84, "neighbours_A": {"Cu": [2.53, 2.55, 2.57, 2.59, 2.59, 2.61, 2.67, 2.73, 2.77, 2.84, 2.96, 3.04]}, "next_atom_beyond_those_A": 3.39, "Voronoi_volume_A3": 13.9, "Bader_charge_e": 1.54}, "top_over_its_two_ends_eV": {"r²SCAN": [0.1, 1.03]}, "top_over_the_lowest_form_eV": {"r²SCAN": 1.95}}, {"hop": 4, "between_forms": ["one that isn't listed", "one that isn't listed"], "atoms_that_move_A": [["Cu", 2.26], ["Cu", 1.13], ["Cu", 1.06]], "Cu_at_the_top": {"height_A": 0.06, "neighbours_A": {"Cu": [2.37, 2.38, 2.41, 2.54, 2.57, 2.94, 2.94], "Zr": [2.73]}, "next_atom_beyond_those_A": 3.04, "Voronoi_volume_A3": 15.0, "Bader_charge_e": -0.05}, "top_over_the_lowest_form_eV": {"r²SCAN": 2.04}}, {"hop": 5, "between_forms": ["D", "E"], "atoms_that_move_A": [["Cu", 2.56]], "Cu_at_the_top": {"height_A": 3.88, "neighbours_A": {"Cu": [2.31, 2.31, 2.37, 2.37, 2.61, 2.63, 2.64, 2.66]}, "next_atom_beyond_those_A": 3.15, "Voronoi_volume_A3": 13.9, "Bader_charge_e": 0.08}, "top_over_its_two_ends_eV": {"r²SCAN": [0.78, 0.7]}, "top_over_the_lowest_form_eV": {"r²SCAN": 2.13}}], "lowest_route_along_[1-10]": {"hops_in_a_repeat": 3, "repeat_A": {"[1-10]": 2.53, "[11-6]": 0.0}, "highest_hop": 2, "migration_barrier_eV": {"r²SCAN": 1.26, "PBEsol": 1.28, "RPBE": 1.1}}, "lowest_route_along_[11-6]": {"hops_in_a_repeat": 38, "repeat_A": {"[1-10]": 5.06, "[11-6]": 11.02}, "highest_hop": 5, "migration_barrier_eV": {"r²SCAN": 2.13, "PBEsol": 2.21, "RPBE": 1.79}}}, {"defect": "Zr as an interstitial, or on a site beside an interstitial Cu atom", "searched": {"PET-MAD": {"starts": 178, "forms": 94, "paths": 552}, "r²SCAN": {"forms": 14, "paths": 7, "further_tops_looked_at": 6}}, "forms": [{"form": "A", "Zr": {"height_A": 0.72, "neighbours_A": {"Cu": [2.76, 2.76, 2.79, 2.84, 2.84, 2.85, 2.85, 2.86, 2.86, 2.89, 2.89, 2.96, 3.0, 3.01]}, "next_atom_beyond_those_A": 3.47, "Voronoi_volume_A3": 16.3, "from_the_nearest_Cu_site_A": 1.17, "Bader_charge_e": 1.67}, "Cu_atom_farthest_off_a_site": {"height_A": 0.25, "neighbours_A": {"Cu": [2.29, 2.3, 2.33, 2.34, 2.38, 2.45, 2.48, 2.49, 2.53]}, "next_atom_beyond_those_A": 2.9, "Voronoi_volume_A3": 11.1, "from_the_nearest_Cu_site_A": 1.79}, "Zr_to_that_A": 4.75, "host_atoms_well_off_their_sites": 2, "over_the_lowest_form_eV": {"r²SCAN": 0.0}}, {"form": "B", "Zr": {"height_A": 0.05, "neighbours_A": {"Cu": [2.49, 2.62, 2.68, 2.72, 2.74, 2.77, 2.81, 2.84, 2.91, 2.94, 2.96, 2.99, 3.1, 3.16]}, "next_atom_beyond_those_A": 3.36, "Voronoi_volume_A3": 15.2, "from_the_nearest_Cu_site_A": 0.41, "Bader_charge_e": 1.63}, "Cu_atom_farthest_off_a_site": {"height_A": 0.05, "neighbours_A": {"Cu": [2.25, 2.26, 2.33, 2.36, 2.46, 2.48, 2.55, 2.68, 2.82]}, "next_atom_beyond_those_A": 2.84, "Voronoi_volume_A3": 11.8, "from_the_nearest_Cu_site_A": 1.5}, "Zr_to_that_A": 2.99, "host_atoms_well_off_their_sites": 3, "over_the_lowest_form_eV": {"r²SCAN": 0.07}}, {"form": "C", "Zr": {"height_A": 1.39, "neighbours_A": {"Cu": [2.58, 2.61, 2.64, 2.69, 2.72, 2.72, 2.76, 2.78, 2.82, 2.82, 2.84, 2.88, 3.05, 3.22]}, "next_atom_beyond_those_A": 3.65, "Voronoi_volume_A3": 14.5, "from_the_nearest_Cu_site_A": 0.43, "Bader_charge_e": 1.59}, "Cu_atom_farthest_off_a_site": {"height_A": 0.0, "neighbours_A": {"Cu": [2.23, 2.24, 2.28, 2.35, 2.43, 2.52, 2.53, 2.58, 2.59], "Zr": [2.69]}, "next_atom_beyond_those_A": 3.29, "Voronoi_volume_A3": 11.0, "from_the_nearest_Cu_site_A": 1.69}, "Zr_to_that_A": 2.69, "host_atoms_well_off_their_sites": 1, "over_the_lowest_form_eV": {"r²SCAN": 0.35}}, {"form": "D", "Zr": {"height_A": 0.85, "neighbours_A": {"Cu": [2.52, 2.53, 2.57, 2.57, 2.61, 2.63, 2.73, 2.73, 2.74, 2.76, 2.77]}, "next_atom_beyond_those_A": 3.16, "Voronoi_volume_A3": 13.8, "from_the_nearest_Cu_site_A": 0.46, "Bader_charge_e": 1.53}, "Cu_atom_farthest_off_a_site": {"height_A": 0.08, "neighbours_A": {"Cu": [2.24, 2.25, 2.3, 2.3, 2.31, 2.4, 2.42, 2.44, 2.75, 2.89]}, "next_atom_beyond_those_A": 3.37, "Voronoi_volume_A3": 10.6, "from_the_nearest_Cu_site_A": 1.89}, "Zr_to_that_A": 5.11, "host_atoms_well_off_their_sites": 1, "over_the_lowest_form_eV": {"r²SCAN": 1.18}}, {"form": "E", "Zr": {"height_A": 0.53, "neighbours_A": {"Cu": [2.44, 2.45, 2.48, 2.53, 2.62, 2.62, 2.63, 2.63, 2.9, 2.91, 2.93]}, "next_atom_beyond_those_A": 3.23, "Voronoi_volume_A3": 13.5, "from_the_nearest_Cu_site_A": 1.71, "Bader_charge_e": 1.49}, "host_atoms_well_off_their_sites": 1, "over_the_lowest_form_eV": {"r²SCAN": 1.65}}], "main_hops": [{"hop": 1, "between_forms": ["C", "C"], "atoms_that_move_A": [["Cu", 2.38], ["Cu", 2.38], ["Zr", 2.03], ["Cu", 1.18], ["Cu", 1.18], ["Cu", 1.15], ["Cu", 1.15], ["Cu", 1.01], ["Cu", 1.01], ["Cu", 0.97], ["Cu", 0.97]], "Zr_at_the_top": {"height_A": 1.56, "neighbours_A": {"Cu": [2.55, 2.59, 2.59, 2.61, 2.61, 2.74, 2.75, 2.88, 2.9, 3.14]}, "next_atom_beyond_those_A": 3.32, "Voronoi_volume_A3": 15.4, "Bader_charge_e": 1.61}, "top_over_its_two_ends_eV": {"r²SCAN": [0.39, 0.39]}, "top_over_the_lowest_form_eV": {"r²SCAN": 0.74}}, {"hop": 2, "between_forms": ["E", "D"], "atoms_that_move_A": [["Cu", 2.0], ["Cu", 1.89], ["Zr", 1.27]], "Zr_at_the_top": {"height_A": 0.61, "neighbours_A": {"Cu": [2.43, 2.44, 2.55, 2.58, 2.59, 2.63, 2.75, 2.76, 2.76, 2.83, 2.87]}, "next_atom_beyond_those_A": 3.39, "Voronoi_volume_A3": 13.8, "Bader_charge_e": 1.51}, "top": "A saddle that converged only to 0.09 eV/Å.", "top_over_its_two_ends_eV": {"r²SCAN": [0.13, 0.6]}, "top_over_the_lowest_form_eV": {"r²SCAN": 1.78}}], "lowest_route_along_[1-10]": {"hops_in_a_repeat": 9, "repeat_A": {"[1-10]": 2.53, "[11-6]": 0.0}, "highest_hop": 1, "migration_barrier_eV": {"r²SCAN": 0.74, "PBEsol": 0.72, "RPBE": 0.63}}, "lowest_route_along_[11-6]": {"hops_in_a_repeat": 22, "repeat_A": {"[1-10]": 5.06, "[11-6]": 11.02}, "highest_hop": 2, "migration_barrier_eV": {"r²SCAN": 1.78, "PBEsol": 1.75, "RPBE": 1.46}}}], "result": {"in the perfect crystal": {"carried_in_r²SCAN_by": "Zr in place of Cu, with one Cu vacancy", "activation_energy_eV": {"r²SCAN": 1.56, "PBEsol": 1.67, "RPBE": 1.38}}, "along [1-10]": {"carried_in_r²SCAN_by": "Zr in place of Cu, with one Cu vacancy", "activation_energy_eV": {"r²SCAN": 1.26, "PBEsol": 1.28, "RPBE": 1.1}}, "along [11-6]": {"carried_in_r²SCAN_by": "Zr in place of Cu, with one Cu vacancy", "activation_energy_eV": {"r²SCAN": 2.13, "PBEsol": 2.21, "RPBE": 1.79}}, "segregation_energy_eV_negative_if_bound": {"r²SCAN": -1.11, "PBEsol": -1.06, "RPBE": -0.83}, "easiest_top_over_the_lowest_state_in_the_perfect_crystal_eV": {"r²SCAN": 0.15, "PBEsol": 0.22, "RPBE": 0.27}, "easiest_direction_less_the_perfect_crystal_eV": {"r²SCAN": -0.3, "PBEsol": -0.39, "RPBE": -0.28}, "agreement": "The methods agree on the sign. In r²SCAN, PBEsol and RPBE the activation energy is lower along the boundary. They span 0.11 eV, or 28% of the largest.", "with_the_segregation_energy_counted": {"about": "That difference plus the segregation energy is the change in the activation energy of the flux of Zr, while it's dilute and in equilibrium with the perfect crystal. A strongly bound one soon fills its sites, and then gains less.", "easiest_direction_less_the_perfect_crystal_eV": {"r²SCAN": -1.41, "PBEsol": -1.45, "RPBE": -1.11}, "agreement": "The methods agree on the sign. In r²SCAN, PBEsol and RPBE that flux has a lower activation energy along the boundary. They span 0.34 eV, or 23% of the largest."}, "log10_rates": {"about": "The common logarithm of (kT/h) exp(−E/kT), per second, with that activation energy as E. The prefactor is assumed, and entropies and correlation are left out, so it may be off by a few powers of ten.", "at_100_C": {"easiest direction": {"r²SCAN": -4.1, "PBEsol": -4.4, "RPBE": -2.0, "spread": 2.4}, "perfect crystal": {"r²SCAN": -8.2, "PBEsol": -9.7, "RPBE": -5.7, "spread": 4.0}}, "at_400_C": {"easiest direction": {"r²SCAN": 3.7, "PBEsol": 3.6, "RPBE": 4.9, "spread": 1.3}, "perfect crystal": {"r²SCAN": 1.5, "PBEsol": 0.6, "RPBE": 2.8, "spread": 2.2}}}}, "structures": {"of": "Zr in place of Cu, with one Cu vacancy, at the boundary, relaxed in r²SCAN", "cell_A": [[10.1135, 0.0, 0.0], [5.0567, 11.0209, 0.0], [0.0, 0.0, 23.4153]], "boundary_at_z_A": 11.71, "symbols": "Cu Cu Cu Cu Cu Cu Cu Cu Cu Cu Cu Cu Cu Cu Cu Cu Cu Cu Cu Cu Cu Cu Cu Cu Cu Cu Cu Cu Cu Cu Cu Cu Cu Cu Cu Cu Cu Cu Cu Cu Cu Cu Cu Cu Cu Cu Cu Cu Cu Cu Cu Cu Cu Cu Cu Cu Cu Cu Cu Cu Cu Cu Cu Cu Cu Cu Cu Cu Cu Cu Cu Cu Cu Cu Cu Cu Cu Cu Cu Cu Cu Cu Cu Cu Cu Cu Cu Cu Cu Cu Cu Cu Cu Cu Cu Cu Cu Cu Cu Cu Cu Cu Cu Cu Cu Cu Cu Cu Cu Cu Cu Cu Cu Cu Cu Cu Cu Cu Cu Cu Cu Cu Cu Cu Cu Cu Cu Cu Cu Cu Cu Cu Cu Cu Cu Cu Cu Cu Cu Cu Cu Cu Cu Cu Cu Cu Cu Cu Cu Cu Cu Cu Cu Cu Cu Cu Cu Cu Cu Cu Cu Cu Cu Cu Cu Cu Cu Cu Cu Cu Cu Cu Cu Cu Cu Cu Cu Cu Cu Cu Cu Cu Cu Cu Cu Cu Cu Cu Cu Cu Cu Cu Cu Cu Cu Cu Cu Cu Cu Cu Cu Cu Cu Cu Cu Cu Cu Cu Cu Cu Cu Cu Cu Cu Cu Cu Cu Cu Cu Cu Cu Cu Zr", "lowest_form_A": [[1.26, 10.59, 0.04], [1.26, 7.37, 0.92], [0.0, 1.46, 1.1], [1.26, 3.48, 1.74], [0.0, 9.27, 1.76], [0.0, 3.76, 21.65], [1.26, 8.99, 21.68], [0.0, 6.97, 22.31], [1.26, 1.86, 22.49], [1.26, 5.08, 23.37], [3.79, 10.59, 0.04], [3.79, 7.37, 0.92], [2.53, 1.46, 1.1], [3.79, 3.48, 1.74], [2.53, 9.27, 1.76], [2.53, 3.76, 21.65], [3.79, 8.99, 21.68], [2.53, 6.97, 22.31], [3.79, 1.86, 22.49], [3.79, 5.08, 23.37], [6.32, 10.59, 0.04], [6.32, 7.37, 0.92], [5.06, 1.46, 1.1], [6.32, 3.48, 1.74], [5.06, 9.27, 1.76], [5.06, 3.76, 21.65], [6.32, 8.99, 21.68], [5.06, 6.97, 22.31], [6.32, 1.86, 22.49], [6.32, 5.08, 23.37], [8.85, 10.59, 0.04], [8.85, 7.37, 0.92], [7.58, 1.46, 1.1], [8.85, 3.48, 1.74], [7.58, 9.27, 1.76], [7.58, 3.76, 21.65], [8.85, 8.99, 21.68], [7.58, 6.97, 22.31], [8.85, 1.86, 22.49], [8.85, 5.08, 23.37], [-0.0, 5.63, 2.31], [1.26, 0.13, 2.72], [1.26, 7.7, 3.34], [-0.0, 2.16, 3.49], [1.26, 4.24, 4.11], [-0.0, 9.7, 4.28], [-0.0, 6.26, 4.91], [1.26, 0.7, 5.15], [0.0, 2.75, 5.87], [1.26, 8.27, 5.84], [1.26, 4.81, 6.55], [-0.0, 10.28, 6.78], [-0.0, 6.84, 7.4], [1.26, 1.26, 7.63], [0.0, 3.35, 8.25], [1.26, 8.83, 8.33], [1.26, 5.38, 8.95], [-0.02, 10.93, 9.38], [0.0, 7.24, 9.91], [1.26, 2.07, 10.04], [0.02, 4.15, 10.64], [1.26, 9.21, 10.71], [1.27, 0.39, 11.75], [1.26, 3.82, 12.68], [0.02, 9.49, 12.8], [0.02, 8.83, 15.16], [0.02, 1.77, 13.43], [-0.05, 5.33, 14.16], [1.26, 10.88, 14.39], [1.26, 3.29, 15.07], [1.26, 6.76, 15.77], [-0.0, 1.3, 15.98], [-0.0, 4.74, 16.66], [1.26, 10.3, 16.83], [0.0, 8.26, 17.55], [1.26, 2.73, 17.57], [1.26, 6.2, 18.26], [-0.0, 0.74, 18.49], [0.0, 4.17, 19.14], [1.26, 9.75, 19.29], [0.0, 7.67, 19.93], [1.26, 2.18, 20.08], [1.26, 5.64, 20.7], [-0.0, 0.12, 21.1], [2.53, 5.63, 2.31], [3.79, 0.13, 2.72], [3.79, 7.7, 3.34], [2.53, 2.16, 3.49], [3.79, 4.24, 4.12], [2.53, 9.7, 4.28], [2.53, 6.26, 4.91], [3.79, 0.7, 5.15], [2.53, 2.75, 5.87], [3.79, 8.28, 5.85], [3.79, 4.81, 6.56], [2.53, 10.28, 6.78], [2.53, 6.84, 7.4], [3.78, 1.27, 7.6], [2.52, 3.35, 8.25], [3.8, 8.84, 8.36], [3.79, 5.38, 8.98], [2.54, 10.93, 9.38], [2.52, 7.24, 9.91], [3.77, 2.06, 10.02], [2.5, 4.15, 10.64], [3.78, 9.14, 10.78], [3.8, 5.97, 11.68], [3.8, 0.4, 11.75], [3.79, 3.69, 12.64], [2.5, 9.49, 12.8], [3.79, 7.5, 13.51], [2.52, 1.77, 13.43], [2.58, 5.33, 14.16], [3.79, 10.88, 14.39], [3.81, 3.27, 15.06], [2.51, 8.83, 15.16], [3.8, 6.78, 15.87], [2.53, 1.3, 15.98], [2.53, 4.74, 16.66], [3.79, 10.32, 16.84], [2.52, 8.26, 17.55], [3.8, 2.73, 17.56], [3.79, 6.2, 18.28], [2.53, 0.74, 18.49], [2.53, 4.17, 19.14], [3.79, 9.75, 19.3], [2.53, 7.67, 19.93], [3.8, 2.18, 20.08], [3.79, 5.64, 20.7], [2.53, 0.12, 21.1], [5.06, 5.63, 2.31], [6.32, 0.13, 2.71], [6.32, 7.7, 3.34], [5.06, 2.16, 3.48], [6.32, 4.25, 4.12], [5.06, 9.7, 4.28], [5.06, 6.26, 4.92], [6.32, 0.7, 5.14], [5.06, 2.75, 5.86], [6.32, 8.27, 5.85], [6.32, 4.82, 6.56], [5.06, 10.28, 6.79], [5.06, 6.84, 7.42], [6.32, 1.27, 7.59], [5.05, 3.34, 8.23], [6.32, 8.84, 8.37], [6.32, 5.37, 8.98], [5.06, 10.91, 9.43], [5.06, 7.25, 9.93], [6.32, 2.03, 9.99], [5.05, 4.07, 10.61], [6.32, 9.14, 10.78], [6.32, 5.95, 11.67], [6.32, 0.41, 11.76], [6.32, 3.66, 12.63], [5.05, 9.52, 12.81], [6.32, 7.52, 13.47], [5.05, 1.76, 13.45], [5.07, 5.37, 14.05], [6.32, 10.89, 14.39], [6.32, 3.3, 15.04], [5.06, 8.87, 15.2], [6.32, 6.78, 15.84], [5.07, 1.3, 15.98], [5.06, 4.75, 16.63], [6.32, 10.33, 16.85], [5.06, 8.27, 17.57], [6.32, 2.74, 17.56], [6.32, 6.2, 18.27], [5.06, 0.74, 18.49], [5.06, 4.18, 19.13], [6.32, 9.75, 19.3], [5.06, 7.66, 19.94], [6.32, 2.18, 20.07], [6.32, 5.64, 20.7], [5.06, 0.12, 21.1], [7.58, 5.63, 2.31], [8.85, 0.13, 2.72], [8.85, 7.7, 3.34], [7.58, 2.16, 3.48], [8.85, 4.24, 4.12], [7.58, 9.7, 4.28], [7.58, 6.26, 4.92], [8.85, 0.7, 5.15], [7.58, 2.75, 5.86], [8.85, 8.28, 5.85], [8.85, 4.81, 6.56], [7.58, 10.28, 6.79], [7.58, 6.84, 7.42], [8.86, 1.27, 7.61], [7.58, 3.34, 8.23], [8.84, 8.84, 8.36], [8.85, 5.38, 8.98], [7.58, 10.91, 9.43], [7.58, 7.25, 9.93], [8.87, 2.06, 10.02], [7.58, 4.07, 10.61], [8.86, 9.13, 10.78], [8.84, 5.97, 11.67], [8.85, 0.4, 11.75], [8.86, 3.69, 12.64], [7.59, 9.52, 12.81], [8.84, 7.5, 13.5], [7.6, 1.76, 13.45], [7.57, 5.37, 14.05], [8.86, 10.88, 14.39], [8.84, 3.27, 15.06], [7.58, 8.87, 15.2], [8.85, 6.78, 15.87], [7.58, 1.3, 15.98], [7.59, 4.75, 16.63], [8.86, 10.32, 16.84], [7.58, 8.27, 17.57], [8.85, 2.73, 17.56], [8.85, 6.2, 18.28], [7.58, 0.74, 18.49], [7.58, 4.17, 19.13], [8.85, 9.75, 19.3], [7.58, 7.66, 19.94], [8.85, 2.18, 20.08], [8.85, 5.64, 20.7], [7.58, 0.12, 21.1], [1.26, 6.97, 12.4]], "top_of_the_easiest_route_A": [[1.26, 10.59, 0.04], [1.26, 7.37, 0.92], [0.0, 1.46, 1.1], [1.26, 3.48, 1.74], [0.0, 9.27, 1.76], [0.0, 3.76, 21.65], [1.26, 8.99, 21.68], [0.0, 6.97, 22.31], [1.26, 1.86, 22.49], [1.26, 5.08, 23.37], [3.79, 10.59, 0.04], [3.79, 7.37, 0.92], [2.53, 1.46, 1.1], [3.79, 3.48, 1.74], [2.53, 9.27, 1.76], [2.53, 3.76, 21.65], [3.79, 8.99, 21.68], [2.53, 6.97, 22.31], [3.79, 1.86, 22.49], [3.79, 5.08, 23.37], [6.32, 10.59, 0.04], [6.32, 7.37, 0.92], [5.06, 1.46, 1.1], [6.32, 3.48, 1.74], [5.06, 9.27, 1.76], [5.06, 3.76, 21.65], [6.32, 8.99, 21.68], [5.06, 6.97, 22.31], [6.32, 1.86, 22.49], [6.32, 5.08, 23.37], [8.85, 10.59, 0.04], [8.85, 7.37, 0.92], [7.58, 1.46, 1.1], [8.85, 3.48, 1.74], [7.58, 9.27, 1.76], [7.58, 3.76, 21.65], [8.85, 8.99, 21.68], [7.58, 6.97, 22.31], [8.85, 1.86, 22.49], [8.85, 5.08, 23.37], [0.01, 5.63, 2.31], [1.27, 0.12, 2.72], [1.28, 7.69, 3.34], [0.01, 2.15, 3.48], [1.28, 4.24, 4.11], [0.02, 9.67, 4.28], [0.03, 6.25, 4.92], [1.29, 0.67, 5.13], [0.03, 2.75, 5.84], [1.3, 8.24, 5.86], [1.3, 4.8, 6.56], [0.03, 10.24, 6.78], [0.06, 6.81, 7.46], [1.3, 1.23, 7.54], [0.06, 3.34, 8.21], [1.31, 8.81, 8.37], [1.36, 5.32, 9.02], [0.05, 10.84, 9.31], [0.13, 7.22, 10.04], [1.29, 1.88, 9.9], [0.09, 3.98, 10.62], [1.27, 9.26, 10.77], [1.15, 0.4, 11.77], [1.23, 3.71, 12.7], [-0.1, 9.74, 12.8], [-0.07, 8.88, 15.16], [-0.04, 1.77, 13.49], [-0.09, 5.33, 14.14], [1.2, 10.93, 14.44], [1.22, 3.31, 15.09], [1.22, 6.8, 15.81], [-0.04, 1.33, 16.02], [-0.04, 4.77, 16.66], [1.22, 10.32, 16.86], [-0.04, 8.27, 17.55], [1.23, 2.76, 17.58], [1.24, 6.22, 18.28], [-0.02, 0.75, 18.51], [-0.02, 4.2, 19.14], [1.25, 9.76, 19.29], [-0.01, 7.67, 19.93], [1.25, 2.2, 20.08], [1.26, 5.64, 20.71], [-0.01, 0.12, 21.11], [2.54, 5.63, 2.31], [3.8, 0.12, 2.71], [3.81, 7.69, 3.34], [2.54, 2.15, 3.47], [3.81, 4.24, 4.11], [2.55, 9.68, 4.29], [2.55, 6.25, 4.92], [3.82, 0.67, 5.12], [2.56, 2.75, 5.82], [3.82, 8.24, 5.86], [3.82, 4.8, 6.56], [2.56, 10.26, 6.78], [2.57, 6.81, 7.45], [3.83, 1.24, 7.52], [2.58, 3.3, 8.19], [3.84, 8.81, 8.36], [3.8, 5.33, 9.04], [2.57, 10.91, 9.35], [2.6, 7.31, 9.96], [3.96, 1.9, 9.85], [2.64, 3.68, 10.57], [3.8, 9.21, 10.78], [1.87, 5.65, 11.47], [3.63, 0.47, 11.69], [3.77, 3.88, 12.65], [2.51, 9.74, 12.79], [3.95, 6.94, 12.3], [2.48, 1.8, 13.44], [2.51, 5.37, 14.12], [3.76, 10.91, 14.46], [3.76, 3.31, 15.06], [2.48, 8.88, 15.14], [3.75, 6.81, 15.77], [2.48, 1.34, 16.0], [2.49, 4.78, 16.64], [3.75, 10.33, 16.87], [2.5, 8.27, 17.54], [3.76, 2.77, 17.57], [3.77, 6.21, 18.26], [2.5, 0.76, 18.51], [2.51, 4.2, 19.14], [3.77, 9.76, 19.3], [2.52, 7.67, 19.92], [3.78, 2.2, 20.08], [3.78, 5.65, 20.7], [2.52, 0.12, 21.1], [5.06, 5.63, 2.31], [6.33, 0.12, 2.72], [6.33, 7.69, 3.34], [5.07, 2.15, 3.48], [6.34, 4.24, 4.11], [5.08, 9.67, 4.29], [5.08, 6.25, 4.93], [6.34, 0.68, 5.14], [5.08, 2.75, 5.84], [6.35, 8.23, 5.87], [6.36, 4.82, 6.56], [5.1, 10.24, 6.78], [5.08, 6.8, 7.46], [6.36, 1.26, 7.56], [5.11, 3.36, 8.2], [6.37, 8.77, 8.39], [6.35, 5.36, 9.02], [5.08, 10.85, 9.35], [5.08, 7.22, 9.99], [6.43, 2.04, 9.91], [5.09, 4.01, 10.62], [6.32, 9.13, 10.8], [6.35, 5.93, 11.71], [6.22, 0.53, 11.7], [6.3, 3.66, 12.64], [4.96, 9.5, 12.83], [6.16, 7.53, 13.48], [4.96, 1.79, 13.43], [5.05, 5.39, 14.1], [6.26, 10.91, 14.42], [6.28, 3.31, 15.06], [4.99, 8.88, 15.2], [6.28, 6.8, 15.85], [5.01, 1.33, 16.0], [5.02, 4.78, 16.63], [6.28, 10.34, 16.86], [5.02, 8.27, 17.56], [6.29, 2.76, 17.57], [6.3, 6.21, 18.28], [5.03, 0.75, 18.5], [5.04, 4.2, 19.13], [6.3, 9.76, 19.3], [5.04, 7.67, 19.93], [6.3, 2.19, 20.08], [6.31, 5.64, 20.7], [5.05, 0.12, 21.1], [7.59, 5.63, 2.31], [8.86, 0.12, 2.72], [8.87, 7.69, 3.34], [7.6, 2.15, 3.48], [8.87, 4.24, 4.11], [7.6, 9.67, 4.29], [7.61, 6.25, 4.92], [8.88, 0.68, 5.14], [7.62, 2.75, 5.84], [8.88, 8.23, 5.86], [8.89, 4.81, 6.56], [7.62, 10.22, 6.78], [7.63, 6.8, 7.45], [8.89, 1.26, 7.56], [7.64, 3.37, 8.2], [8.9, 8.76, 8.39], [8.94, 5.36, 9.02], [7.63, 10.82, 9.36], [7.65, 7.2, 10.01], [8.91, 2.04, 9.92], [7.64, 4.08, 10.62], [8.87, 9.12, 10.81], [9.09, 5.9, 11.74], [8.81, 0.51, 11.72], [8.83, 3.64, 12.65], [7.51, 9.58, 12.82], [8.66, 7.55, 13.44], [7.53, 1.74, 13.48], [7.54, 5.38, 14.04], [8.77, 10.94, 14.44], [8.79, 3.29, 15.08], [7.51, 8.88, 15.2], [8.81, 6.8, 15.83], [7.54, 1.32, 16.02], [7.55, 4.77, 16.63], [8.8, 10.34, 16.86], [7.56, 8.28, 17.57], [8.82, 2.76, 17.58], [8.82, 6.21, 18.27], [7.56, 0.75, 18.5], [7.56, 4.19, 19.14], [8.83, 9.76, 19.3], [7.57, 7.67, 19.94], [8.83, 2.19, 20.08], [8.84, 5.64, 20.7], [7.58, 0.12, 21.1], [1.19, 7.49, 13.05]]}, "notes_on_the_results": {"doubts": ["For Zr in place of Cu, with one Cu vacancy, at the boundary: in this narrow cell it can travel through its periodic image, by a closed row of displaced atoms or by leaving a part of itself behind, which is no lone defect's route. Such forms, and the hops whose proposed paths do so, were set aside. ", "For Zr as an interstitial, or on a site beside an interstitial Cu atom, at the boundary: in this narrow cell it can travel through its periodic image, by a closed row of displaced atoms or by leaving a part of itself behind, which is no lone defect's route. Such forms, and the hops whose proposed paths do so, were set aside. ", "For Zr as an interstitial, or on a site beside an interstitial Cu atom, at the boundary: its highest hop along [1-10] moves 11 atoms at once, by 15.4 Å in all, in a cell only 10.1 Å wide, so its barrier may depend on that width."]}, "run_times": ["search for forms and paths on the learned potential PET-MAD, 33 runs (107 to 225 atoms): 2 to 4,413 s each on 8 vCPUs (AMD EPYC, AMD EPYC 9755).", "search for forms and paths on the learned potential PET-MAD, 4 runs (223 to 225 atoms): 3,472 to 14,042 s each on 16 vCPUs (AMD EPYC 9755).", "force constants on the learned potential PET-MAD, from which DFT's optimiser starts, 28 runs (223 to 225 atoms): 66 to 444 s each on 8 vCPUs (AMD EPYC 9755).", "r²SCAN relaxations of forms, paths and saddles in the DFT code, 39 runs (223 to 225 atoms): 10 to 343 s each on one H100.", "r²SCAN single point, with a search for lower electronic states, in the DFT code, 21 runs (108 to 225 atoms): 33 to 117 s each on one H100.", "PBEsol stresses of the perfect crystal, for its lattice, in the DFT code (1 atoms): 4 s on 16 vCPUs (AMD EPYC).", "PBEsol single point, with a search for lower electronic states, in the DFT code, 9 runs (223 to 225 atoms): 38 to 46 s each on one H100.", "RPBE stresses of the perfect crystal, for its lattice, in the DFT code (1 atoms): 5 s on 16 vCPUs (AMD EPYC).", "RPBE single point, with a search for lower electronic states, in the DFT code, 9 runs (223 to 225 atoms): 35 to 48 s each on one H100.", "r²SCAN single point, with a search for lower electronic states, in the DFT code (224 atoms): 56 s on one H200.", "PBEsol single point, with a search for lower electronic states, in the DFT code (224 atoms): 35 s on one H200.", "RPBE single point, with a search for lower electronic states, in the DFT code (224 atoms): 37 s on one H200.", "r²SCAN relaxations of forms, paths and saddles in the DFT code, 5 runs (107 to 108 atoms): 172 to 325 s each on 8 vCPUs (AMD EPYC 9755, Intel Xeon 6975P-C).", "PBEsol single point, with a search for lower electronic states, in the DFT code, 4 runs (107 to 108 atoms): 311 to 636 s each on 8 vCPUs (AMD EPYC, AMD EPYC 9755).", "RPBE single point, with a search for lower electronic states, in the DFT code, 4 runs (107 to 108 atoms): 339 to 738 s each on 8 vCPUs (AMD EPYC, AMD EPYC 9755).", "r²SCAN single point, with a search for lower electronic states, in the DFT code, 5 runs (107 to 108 atoms): 371 to 861 s each on 16 vCPUs (AMD EPYC, AMD EPYC 9755, Intel Xeon 6975P-C)."]}